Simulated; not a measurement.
{"film": "amorphous In–Ga–Zn oxide (In:Ga:Zn = 4:1:1)", "defect": "an oxygen vacancy", "method": "Plane-wave PAW DFT in VASP 6.6.1, with the potentials In_d, Ga_d_GW, Zn, O and H, at 450 eV, in a periodic amorphous cell of about 72 metal atoms, made self-consistent at the one k-point (¼, ¼, ¼). Each run begins with a rough one in PBEsol, which in a charged cell gives a BRMIX warning, as it starts from neutral atoms. Every run is a single point at a structure that r²SCAN relaxed in our DFT code, in a cell that a learned potential had quenched. A defect's structure is a minimum from a search about one site. It needn't be the lowest there, nor its charge the stable one. The cell has one defect for about 100 O, and a uniform background cancels any charge. Its O are matched to the perfect film's by the least movement, which also names any vacant site, and a distance from the defect is from the nearest of that site and its H. The O K edge is the absorption of X-rays by one O's 1s electron, in the dipole approximation, as the mean of three polarisations. The cell is made self-consistent, without spin, with a whole 1s electron or half of one taken from that O and from the cell, in the meta-GGA r²SCAN or LAK. With that density held, the empty levels are found at four special k-points. A line's energy is its level, plus the cost in total energy of the whole hole in the same functional, plus one constant for each method, which puts crystalline ZnO's highest peak at 537.6 eV, the median of seven published spectra, which span 1.1 eV. Lines are Gaussians, 1 eV wide at half height, and there are no vibrations or excitations of a second electron. Everything is for 528 to 548 eV. The edge is where the cross-section first reaches 0.25 Mb, the mean energy is weighted by it, and a peak is a maximum that stands out by 3% of the highest. An initial-state shift is the depth of r²SCAN's 1s level with no hole, less the mean in the perfect cell. For that, the levels of the half of the atoms that lie furthest from the defect are aligned with the perfect cell's. The O is the hydroxyl's, or at a vacancy the one within 4 Å whose level the vacancy changes most, up or down. It's compared with the O at the same site of the perfect film. A film's spectrum would be the mean over all its O. The initial-state shifts aren't corrected for the charged defect's periodic images or background. In, Ga and Zn count as bonded to O within 2.65, 2.35 and 2.5 Å, and to H within 2.45, 2.2 and 2.25, and H to O within 1.3.", "film's_making": "The film is modelled by 7 cubic, periodic and stoichiometric cells of 174 atoms, with no surface and no hydrogen of their own. A learned potential cooled each from a melt, at 10 K/ps from 1,900 to 700 K, at no pressure. 1 more of this film's cells was dropped for beginning to crystallise. r²SCAN relaxed the cells to zero pressure, though a cube keeps a shear stress of about 1 GPa, and aged them: it put a vacancy (neutral, and +2) or a proton at each O, or a hydride beside each metal atom, relaxed, undid that and relaxed again, and kept any form that was over 0.04 eV lower with no O–O or metal–metal bond. A wider search can still find lower ones. A sputtered or ALD film isn't made so, and its structure may differ.", "known_errors": "At three sites in r²SCAN with a whole hole, a 3×3×3 mesh in place of the four k-points changed the cross-section by 1% on average, and moved the edge and peaks by at most 0.1 eV, though a faint peak can come or go. No larger cell was tried, and no second code has repeated a spectrum.", "lab_check": "Six measured peaks of crystalline β-Ga₂O₃, In₂O₃ and Mg(OH)₂ were compared with our nearest ones. On the scale that we had fixed beforehand, from the highest peaks of ZnO and MgO, r²SCAN's with a whole hole were 1.0 eV off on average, or 30% of the peaks' spacing, which misses our bar of 15%. That matched different peaks of MgO, so after seeing the spectra we set the scale here on ZnO alone. On it the miss is 0.5 eV (15%) with a whole hole in either functional, which is no fresh test. Half a hole does as well on the oxides, but gives no separate first peak in the hydroxide. The heights weren't checked, and we found no measured spectrum of a film like these or of a defect.", "series": "O K edges: oxygen vacancies in amorphous In–Ga–Zn oxide (In:Ga:Zn = 4:1:1)", "cell": {"name": "cell 2, site 167", "atoms_with_no_defect": "In48 Ga12 Zn12 O102", "side_Å": 13.23, "film's_density_g/cm³": 6.37}, "charge": "+2", "metals_about_the_vacant_site_in_the_perfect_film": "In2Ga", "atoms_within_4_Å_of_the_defect_or_described_below,_by_their_numbers_in_this_cell,_xyz_in_Å": "the vacant site: 0.00 0.00 0.00; O 155: -0.22 0.42 -1.81; O 134: -2.00 -0.14 0.57; In 29: 1.60 0.97 -1.02; In 5: -1.31 -1.30 -1.12; Ga 56: -1.13 1.30 1.35; O 125: 0.64 -2.37 0.25; O 89: 0.63 1.71 2.18; O 105: 2.77 0.44 0.67; O 88: -1.01 2.85 0.42; In 21: 2.49 -1.63 1.16; O 127: 1.54 -0.98 2.91; O 117: 1.72 2.99 -0.77; O 94: 2.57 -0.15 -2.45; O 116: -0.18 -2.65 -2.43; O 152: -2.73 -0.24 -2.44; O 145: -1.84 1.19 3.04; In 43: -1.39 1.13 -3.45; In 33: 1.71 -3.15 -1.59; In 42: 2.49 0.89 2.90; In 4: 0.83 3.65 1.20; In 39: -3.24 -0.92 2.16", "O": "atom 134", "is": "the most changed O within 4 Å", "neighbours_(and_how_many_O_each_metal_has)": "Ga at 1.85 Å (4 O), In at 2.16 Å (6 O), In at 2.16 Å (5 O)", "from_the_defect_Å": 2.09, "in_the_perfect_film": "Ga at 1.95 Å (5 O), In at 2.15 Å (6 O), In at 2.19 Å (5 O), In at 2.31 Å (6 O)", "moved_from_there_Å": 0.76, "initial-state_shift_in_r²SCAN_eV": 0.71, "of_which_the_change_from_the_perfect_film_eV": 0.78, "absorption_in_the_perfect_film": {"cross-section_in_Mb_at_every_0.5_eV_from_528_eV": {"r²SCAN, whole hole": "0.00 0.00 0.00 0.00 0.00 0.01 0.05 0.11 0.23 0.50 0.86 1.00 0.91 0.81 0.66 0.54 0.58 0.66 0.75 0.80 0.82 0.93 1.01 0.95 0.84 0.68 0.54 0.47 0.42 0.35 0.29 0.24 0.22 0.22 0.22 0.23 0.23 0.25 0.28 0.30 0.34", "r²SCAN, half a hole": "0.00 0.00 0.00 0.00 0.02 0.05 0.08 0.14 0.28 0.53 0.83 0.97 0.91 0.80 0.71 0.63 0.62 0.70 0.80 0.86 0.95 1.06 1.10 1.19 1.19 1.00 0.80 0.68 0.56 0.47 0.37 0.30 0.28 0.27 0.27 0.27 0.28 0.29 0.31 0.35 0.38", "LAK, whole hole": "0.00 0.00 0.00 0.00 0.00 0.02 0.05 0.11 0.23 0.49 0.83 0.98 0.91 0.80 0.63 0.52 0.57 0.65 0.74 0.77 0.78 0.88 0.95 0.89 0.80 0.66 0.53 0.46 0.42 0.35 0.29 0.25 0.22 0.21 0.21 0.22 0.23 0.25 0.28 0.30 0.34"}, "peaks_in_eV_(and_Mb)": {"r²SCAN, whole hole": "533.4 (1.00), 539.0 (1.01)", "r²SCAN, half a hole": "533.5 (0.97), 539.7 (1.22)", "LAK, whole hole": "533.5 (0.98), 539.0 (0.95)"}, "edge_eV": {"r²SCAN, whole hole": 532.05, "r²SCAN, half a hole": 531.93, "LAK, whole hole": 532.05}, "mean_energy_eV": {"r²SCAN, whole hole": 538.3, "r²SCAN, half a hole": 538.58, "LAK, whole hole": 538.32}}, "absorption_with_the_defect": {"cross-section_in_Mb_at_every_0.5_eV_from_528_eV": {"r²SCAN, whole hole": "0.00 0.00 0.00 0.00 0.00 0.01 0.04 0.13 0.32 0.67 1.15 1.41 1.26 0.84 0.54 0.53 0.63 0.63 0.54 0.56 0.64 0.64 0.60 0.58 0.60 0.58 0.46 0.34 0.29 0.31 0.35 0.34 0.29 0.29 0.33 0.35 0.33 0.31 0.33 0.36 0.43", "r²SCAN, half a hole": "0.00 0.00 0.00 0.00 0.01 0.03 0.08 0.17 0.32 0.59 0.97 1.34 1.43 1.11 0.79 0.71 0.76 0.73 0.70 0.73 0.76 0.73 0.69 0.74 0.82 0.77 0.57 0.42 0.40 0.43 0.41 0.35 0.33 0.36 0.39 0.37 0.36 0.36 0.37 0.42 0.48", "LAK, whole hole": "0.00 0.00 0.00 0.00 0.00 0.01 0.05 0.14 0.35 0.72 1.18 1.39 1.21 0.81 0.54 0.56 0.62 0.57 0.50 0.53 0.61 0.62 0.58 0.55 0.56 0.53 0.44 0.33 0.28 0.30 0.35 0.34 0.30 0.29 0.33 0.35 0.32 0.30 0.32 0.36 0.43"}, "peaks_in_eV_(and_Mb)": {"r²SCAN, whole hole": "533.5 (1.41), 536.2 (0.65), 538.2 (0.65), 543.1 (0.36)", "r²SCAN, half a hole": "533.8 (1.45), 536.1 (0.76), 537.9 (0.76), 540.1 (0.83)", "LAK, whole hole": "533.5 (1.39), 536.0 (0.62), 538.2 (0.63), 543.2 (0.35), 545.4 (0.35)"}, "edge_eV": {"r²SCAN, whole hole": 531.86, "r²SCAN, half a hole": 531.81, "LAK, whole hole": 531.8}, "mean_energy_eV": {"r²SCAN, whole hole": 538.16, "r²SCAN, half a hole": 538.32, "LAK, whole hole": 538.11}}, "change_from_the_perfect_film_eV": {"edge": {"r²SCAN, whole hole": -0.2, "r²SCAN, half a hole": -0.12, "LAK, whole hole": -0.24}, "mean energy": {"r²SCAN, whole hole": -0.14, "r²SCAN, half a hole": -0.26, "LAK, whole hole": -0.2}}, "run_times": ["r²SCAN ground state, with core levels and field gradients, in VASP, 2 runs (173 to 174 atoms): 659 to 924 s each on 16 vCPUs (AMD EPYC).", "r²SCAN single point with a core hole, and its absorption at that density, in VASP, 2 runs (173 to 174 atoms): 2,436 to 2,473 s each on 16 vCPUs (AMD EPYC).", "r²SCAN single point with half a core hole, and its absorption at that density, in VASP, 2 runs (173 to 174 atoms): 1,647 to 2,361 s each on 16 vCPUs (AMD EPYC).", "LAK single point with a core hole, and its absorption at that density, in VASP, 2 runs (173 to 174 atoms): 1,835 to 3,313 s each on 16 vCPUs (AMD EPYC).", "LAK ground state, with core levels and field gradients, in VASP, 2 runs (173 to 174 atoms): 702 to 1,114 s each on 16 vCPUs (Intel Xeon)."]}